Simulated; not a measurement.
{"material": "amorphous Be₀.₇Hf₀.₃O₁.₃ on InGaAs₂", "family": "amorphous insulators on silicon, germanium and other cubic channels", "design": {"channel": "InGaAs2", "host": "Be", "guest": "Hf", "share": 0.3, "nitrogen": 0}, "what": "one periodic stack of amorphous Be₀.₇Hf₀.₃O₁.₃ and InGaAs₂(001), with two interfaces", "formula": "Be53Ga24Hf23In24As40O111", "method": "A stack is periodic, with two abrupt interfaces on InGaAs₂(001), and has no native oxide, interlayer, hydrogen or fixed charge. Both of the channel's faces end in Ga and In. The insulator has just enough extra anions to take the electrons of the faces' cut bonds. The channel is an unstrained, ordered cell of eight atoms, and not a random alloy. The insulator was melted and quenched between the faces by the learned potential PET-MAD, with every mass set to 25 u, under restraints that keep the channel whole, its back bonds free of anions, the anions apart and the film unpolarised. Then r²SCAN relaxed it for up to about eight steps at one k-point, with the channel's inner planes held, and lined up the two sides by the potentials at their atoms. The insulator's edges are medians over 6 cells of the glass alone, which PET-MAD quenched and r²SCAN relaxed. They are from PBE0 with 1/ε∞ of exact exchange, in one snapshot of PET-MAD's zero-point and 300 K vibrations. The channel's edges are HSE06's at r²SCAN's lattice, with the valence edge raised as spin–orbit coupling raises r²SCAN's. The code is our DFT code, but for the channel's lattice and spin–orbit shift and the glass's ε∞, which are VASP's.", "check_against_measurements": {"summary": "This method failed its check, against internal photoemission from one group on 12 channels and photoemission from seven groups on silicon. Between channels, a change in the insulator's conduction edge over the channel's valence edge was 0.68 eV off (root mean square), where 0.5 was allowed and predicting no change gives 0.70. A change of insulator was 0.69 eV off for electrons, against 0.64, and 0.87 for holes, against 0.92. Without silica, both were about twice as far off as predicting no change. Against internal photoemission, the conduction edges of insulators other than silica lay 0.5 eV too low on silicon, on average, and 0.5 eV too high on germanium. Barriers for holes were 0.7 eV too high on average, and Al₂O₃'s and HfO₂'s on silicon 0.9 to 2.3 eV too high. Nine of the alloy channels weren't compared, SiGe among them. The channel's gap, which the barrier for electrons subtracts, is unchecked, as are the density, the permittivity and the bonds.", "properties": {}}, "caveats": ["The potential feels no long-range field, and it sets where the ions near the interface end up, and so the interface's dipole. Melting eight pairs again in r²SCAN moved their mean barriers by up to 0.7 eV, and the standard errors leave that out.", "A stack has a gap if r²SCAN gives it over 0.3 eV at its one k-point. The others are averaged in, and the mean is unsound if they are the majority.", "By our own rule, a cell is partly crystallised if its cations' strongest Bragg peak is over half a perfect crystal's. Glassy ones have 0.15 to 0.4 of it, and some lie between.", "The hybrid's gaps of these glasses can miss those of real films by about 2 eV either way. Silica's is 9.9 eV against a measured 8.9 (Afanas'ev and Stesmans, 2000)."], "this_stack": {"electron_barrier_ev": 3.629, "hole_barrier_ev": 2.962, "r2scan_gap_at_one_k_point_ev": 1.529}, "mean_of_all_stacks": {"electron_barrier_ev": 3.339, "hole_barrier_ev": 3.252, "percent_with_a_gap": 100.0}, "partly_crystallised": false, "strongest_bragg_peak_of_the_cations": 0.141, "mean_atom_of_the_channel_faces": {"bonds_to_insulator_anions": 2.188, "bonds_to_insulator_cations": 0.188, "bonds_along_the_face": 0.0, "share_with_under_four_bonds": 0.0}, "largest_force_left_ev_angstrom": 0.074, "quench_ps": 14.7, "structure_from_learned_potential": {"lattice_angstrom": [[11.782, 0.0, 0.0], [0.0, 11.782, 0.0], [0.0, 0.0, 30.712]], "sites_fractional": [["Ga", 0.999, 0.0046, 0.4681], ["In", 0.2641, 0.2656, 0.4509], ["Ga", 0.0304, 0.5211, 0.4824], ["In", 0.2381, 0.7771, 0.4855], ["Ga", 0.5671, 0.0244, 0.4916], ["In", 0.7549, 0.2637, 0.484], ["Ga", 0.4812, 0.4724, 0.4737], ["In", 0.7853, 0.7852, 0.4872], ["As", 0.1134, 0.3988, 0.4219], ["As", 0.4067, 0.1105, 0.4338], ["As", 0.1194, 0.8796, 0.4269], ["As", 0.3874, 0.6422, 0.4384], ["As", 0.6224, 0.3761, 0.4295], ["As", 0.887, 0.1457, 0.429], ["As", 0.6323, 0.8838, 0.4359], ["As", 0.891, 0.633, 0.4386], ["Ga", 0.004, 0.2585, 0.3806], ["In", 0.2609, 0.0072, 0.3827], ["Ga", 0.0004, 0.7482, 0.3835], ["In", 0.2655, 0.52, 0.3824], ["Ga", 0.5046, 0.2471, 0.3837], ["In", 0.7563, 0.0084, 0.3835], ["Ga", 0.5045, 0.7567, 0.3867], ["In", 0.7569, 0.5082, 0.3851], ["As", 0.1151, 0.125, 0.3357], ["As", 0.385, 0.375, 0.3357], ["As", 0.1151, 0.625, 0.3357], ["As", 0.385, 0.875, 0.3357], ["As", 0.6151, 0.125, 0.3357], ["As", 0.885, 0.375, 0.3357], ["As", 0.6151, 0.625, 0.3357], ["As", 0.885, 0.875, 0.3357], ["Ga", 0.0, 0.0, 0.2877], ["In", 0.25, 0.25, 0.2877], ["Ga", 0.0, 0.5, 0.2877], ["In", 0.25, 0.75, 0.2877], ["Ga", 0.5, 0.0, 0.2877], ["In", 0.75, 0.25, 0.2877], ["Ga", 0.5, 0.5, 0.2877], ["In", 0.75, 0.75, 0.2877], ["As", 0.1151, 0.375, 0.2398], ["As", 0.385, 0.125, 0.2398], ["As", 0.1151, 0.875, 0.2398], ["As", 0.385, 0.625, 0.2398], ["As", 0.6151, 0.375, 0.2398], ["As", 0.885, 0.125, 0.2398], ["As", 0.6151, 0.875, 0.2398], ["As", 0.885, 0.625, 0.2398], ["Ga", 0.0, 0.25, 0.1918], ["In", 0.25, 0.0, 0.1918], ["Ga", 0.0, 0.75, 0.1918], ["In", 0.25, 0.5, 0.1918], ["Ga", 0.5, 0.25, 0.1918], ["In", 0.75, 0.0, 0.1918], ["Ga", 0.5, 0.75, 0.1918], ["In", 0.75, 0.5, 0.1918], ["As", 0.1151, 0.125, 0.1439], ["As", 0.385, 0.375, 0.1439], ["As", 0.1151, 0.625, 0.1439], ["As", 0.385, 0.875, 0.1439], ["As", 0.6151, 0.125, 0.1439], ["As", 0.885, 0.375, 0.1439], ["As", 0.6151, 0.625, 0.1439], ["As", 0.885, 0.875, 0.1439], ["Ga", 0.9982, 0.0061, 0.0987], ["In", 0.244, 0.2551, 0.0942], ["Ga", 0.9969, 0.5056, 0.0971], ["In", 0.2477, 0.7508, 0.0966], ["Ga", 0.506, 0.9987, 0.0972], ["In", 0.7455, 0.2524, 0.0947], ["Ga", 0.501, 0.5003, 0.0957], ["In", 0.7381, 0.7596, 0.0936], ["As", 0.1192, 0.4005, 0.047], ["As", 0.3792, 0.1131, 0.0515], ["As", 0.1098, 0.8809, 0.0517], ["As", 0.3821, 0.6243, 0.0491], ["As", 0.6144, 0.3801, 0.0436], ["As", 0.8964, 0.1366, 0.0507], ["As", 0.6188, 0.8962, 0.0432], ["As", 0.8802, 0.6278, 0.0487], ["Ga", 0.9927, 0.2856, 0.0039], ["In", 0.2576, 0.9737, 0.0012], ["Ga", 0.0015, 0.7517, 0.0048], ["In", 0.2652, 0.5036, 0.9929], ["Ga", 0.4721, 0.2563, 0.0077], ["In", 0.8107, 0.9984, 0.9954], ["Ga", 0.4701, 0.7761, 0.0077], ["In", 0.7727, 0.4916, 0.9969], ["O", 0.4869, 0.8051, 0.7292], ["O", 0.1782, 0.9528, 0.6133], ["O", 0.7111, 0.8762, 0.7322], ["Hf", 0.7345, 0.4257, 0.6409], ["O", 0.6244, 0.1588, 0.5131], ["O", 0.8719, 0.3531, 0.9747], ["O", 0.5428, 0.5075, 0.5279], ["Hf", 0.2223, 0.744, 0.9264], ["Be", 0.3088, 0.1976, 0.5935], ["O", 0.0007, 0.3777, 0.8059], ["Be", 0.165, 0.1374, 0.5323], ["O", 0.8035, 0.2548, 0.6231], ["O", 0.8703, 0.9792, 0.7834], ["Be", 0.5308, 0.5745, 0.7539], ["Be", 0.8453, 0.1162, 0.7871], ["O", 0.6901, 0.3145, 0.9141], ["O", 0.5281, 0.0748, 0.764], ["O", 0.5517, 0.731, 0.9609], ["O", 0.9346, 0.5603, 0.8501], ["O", 0.7149, 0.7502, 0.5471], ["O", 0.6851, 0.5695, 0.8258], ["O", 0.2604, 0.656, 0.7907], ["O", 0.6301, 0.8512, 0.6118], ["Be", 0.9612, 0.7899, 0.6195], ["O", 0.2698, 0.8601, 0.7325], ["O", 0.3279, 0.4964, 0.8512], ["O", 0.895, 0.4564, 0.6105], ["O", 0.6506, 0.6563, 0.7431], ["Be", 0.3527, 0.9014, 0.8523], ["Be", 0.7343, 0.8583, 0.8579], ["Be", 0.3924, 0.8372, 0.5662], ["O", 0.5618, 0.0916, 0.6094], ["O", 0.2128, 0.2348, 0.72], ["Be", 0.1427, 0.462, 0.6992], ["O", 0.4837, 0.7478, 0.5526], ["Hf", 0.5193, 0.7791, 0.9036], ["Be", 0.3923, 0.3261, 0.9356], ["Hf", 0.416, 0.9462, 0.7516], ["O", 0.268, 0.0055, 0.8592], ["Be", 0.7666, 0.8808, 0.781], ["Be", 0.0082, 0.6748, 0.8565], ["Be", 0.406, 0.53, 0.8968], ["Hf", 0.7676, 0.256, 0.849], ["Be", 0.6399, 0.1293, 0.7498], ["O", 0.6799, 0.7551, 0.8809], ["Be", 0.5997, 0.8165, 0.554], ["Be", 0.0278, 0.1348, 0.9366], ["O", 0.4338, 0.583, 0.7147], ["O", 0.1754, 0.1935, 0.814], ["O", 0.1306, 0.6381, 0.5055], ["Be", 0.5332, 0.3971, 0.7171], ["O", 0.4753, 0.6093, 0.799], ["Be", 0.6461, 0.4291, 0.8022], ["Be", 0.2145, 0.578, 0.5358], ["O", 0.8955, 0.3193, 0.8867], ["O", 0.1596, 0.0044, 0.6917], ["Hf", 0.4942, 0.1469, 0.6646], ["Be", 0.1399, 0.6634, 0.6586], ["Be", 0.9553, 0.9477, 0.7422], ["O", 0.8517, 0.1933, 0.5382], ["O", 0.1062, 0.5662, 0.6202], ["O", 0.3603, 0.3495, 0.9835], ["O", 0.3359, 0.1879, 0.643], ["O", 0.29, 0.5633, 0.9271], ["O", 0.5839, 0.4653, 0.676], ["O", 0.3302, 0.3194, 0.5765], ["O", 0.2288, 0.3949, 0.6681], ["Hf", 0.4756, 0.5937, 0.58], ["Be", 0.0148, 0.4636, 0.8434], ["O", 0.2874, 0.874, 0.5394], ["O", 0.765, 0.588, 0.6659], ["O", 0.1823, 0.256, 0.5127], ["Be", 0.2004, 0.1915, 0.9314], ["O", 0.8864, 0.9287, 0.502], ["O", 0.3498, 0.7949, 0.8822], ["O", 0.6757, 0.9108, 0.8186], ["O", 0.4177, 0.486, 0.6291], ["Hf", 0.4053, 0.0955, 0.9086], ["O", 0.039, 0.7253, 0.8094], ["O", 0.7803, 0.514, 0.927], ["O", 0.0298, 0.9595, 0.8553], ["O", 0.9568, 0.9173, 0.6038], ["O", 0.922, 0.7373, 0.8898], ["Be", 0.514, 0.8062, 0.6284], ["Hf", 0.2826, 0.9045, 0.6615], ["O", 0.5757, 0.3646, 0.8425], ["O", 0.2062, 0.4519, 0.5334], ["O", 0.8136, 0.7507, 0.7999], ["Be", 0.1582, 0.6865, 0.8184], ["O", 0.8318, 0.5565, 0.7513], ["O", 0.7491, 0.0378, 0.5828], ["O", 0.3081, 0.2595, 0.9037], ["O", 0.0669, 0.984, 0.7676], ["Hf", 0.0396, 0.032, 0.6474], ["O", 0.5702, 0.9431, 0.5419], ["Hf", 0.2381, 0.4498, 0.6072], ["Be", 0.241, 0.0793, 0.8166], ["Be", 0.2371, 0.9743, 0.5692], ["O", 0.6611, 0.1499, 0.7004], ["O", 0.4059, 0.8733, 0.6146], ["O", 0.3083, 0.6005, 0.5696], ["O", 0.4414, 0.9196, 0.8163], ["O", 0.3754, 0.3667, 0.4884], ["Be", 0.1792, 0.9885, 0.7426], ["O", 0.7076, 0.0879, 0.9524], ["Be", 0.2556, 0.2154, 0.7669], ["O", 0.1347, 0.8899, 0.9194], ["O", 0.5281, 0.6764, 0.6379], ["O", 0.0916, 0.2229, 0.9641], ["O", 0.668, 0.1258, 0.8769], ["Be", 0.9378, 0.7514, 0.7802], ["Be", 0.6418, 0.19, 0.9309], ["Hf", 0.3002, 0.6839, 0.7249], ["O", 0.0427, 0.3892, 0.7171], ["O", 0.5058, 0.1998, 0.9468], ["O", 0.1093, 0.1334, 0.8959], ["O", 0.9073, 0.6802, 0.5969], ["O", 0.9958, 0.1365, 0.5966], ["Be", 0.1426, 0.9956, 0.8815], ["O", 0.1499, 0.6505, 0.8702], ["Be", 0.5579, 0.6035, 0.8363], ["O", 0.1156, 0.6865, 0.9719], ["Hf", 0.5737, 0.0419, 0.8273], ["O", 0.9009, 0.8444, 0.9743], ["Hf", 0.9375, 0.3089, 0.5799], ["O", 0.1012, 0.3383, 0.588], ["Be", 0.8004, 0.8955, 0.6958], ["O", 0.5743, 0.4433, 0.7599], ["O", 0.2802, 0.0571, 0.7695], ["Hf", 0.7431, 0.7027, 0.6149], ["Be", 0.8248, 0.3705, 0.9258], ["Be", 0.2953, 0.2803, 0.6828], ["Be", 0.7335, 0.0418, 0.9072], ["Be", 0.2059, 0.5189, 0.8792], ["O", 0.507, 0.9614, 0.8962], ["O", 0.2749, 0.084, 0.9493], ["O", 0.801, 0.3593, 0.6967], ["O", 0.9071, 0.1643, 0.8307], ["Be", 0.491, 0.5687, 0.6685], ["O", 0.0672, 0.0543, 0.519], ["O", 0.4499, 0.1593, 0.8506], ["Be", 0.6545, 0.4678, 0.5504], ["Be", 0.3547, 0.5883, 0.8143], ["O", 0.0092, 0.1898, 0.6765], ["Be", 0.944, 0.7698, 0.6892], ["Hf", 0.8358, 0.1857, 0.6889], ["O", 0.8791, 0.2093, 0.7497], ["Hf", 0.9066, 0.0278, 0.5577], ["O", 0.3384, 0.8265, 0.9736], ["O", 0.8302, 0.8008, 0.6618], ["O", 0.2621, 0.1013, 0.5625], ["Be", 0.9936, 0.9808, 0.8087], ["Hf", 0.399, 0.3258, 0.8417], ["O", 0.5036, 0.616, 0.8821], ["O", 0.9446, 0.8124, 0.7352], ["Be", 0.6271, 0.9789, 0.5899], ["O", 0.9394, 0.0486, 0.9444], ["Hf", 0.6786, 0.1999, 0.5775], ["Hf", 0.7947, 0.6208, 0.8778], ["Hf", 0.0496, 0.2562, 0.85], ["O", 0.8918, 0.0033, 0.6926], ["Be", 0.0906, 0.2656, 0.7052], ["Be", 0.4985, 0.3842, 0.6468], ["O", 0.2648, 0.7346, 0.662], ["Be", 0.7495, 0.6378, 0.7833], ["O", 0.7955, 0.9388, 0.89], ["O", 0.4533, 0.3082, 0.6914], ["O", 0.1157, 0.4187, 0.8716], ["O", 0.4178, 0.0075, 0.6876], ["Hf", 0.8941, 0.3945, 0.7538], ["Be", 0.7468, 0.5945, 0.7151], ["Be", 0.113, 0.3598, 0.5353], ["O", 0.165, 0.5907, 0.7057], ["O", 0.5906, 0.3119, 0.6196], ["O", 0.7068, 0.1406, 0.7943], ["O", 0.9876, 0.404, 0.5212], ["O", 0.3518, 0.2975, 0.785], ["Be", 0.6146, 0.7838, 0.7332], ["O", 0.7667, 0.3699, 0.8014], ["O", 0.4677, 0.4117, 0.9103], ["Be", 0.2975, 0.3488, 0.5292], ["O", 0.6657, 0.5435, 0.592], ["Be", 0.5867, 0.3794, 0.8935], ["Be", 0.9744, 0.5663, 0.6093], ["O", 0.7211, 0.359, 0.545], ["O", 0.0415, 0.7565, 0.6581], ["Hf", 0.9536, 0.8974, 0.9115]]}, "structure_after_r2scan": {"lattice_angstrom": [[11.782, 0.0, 0.0], [0.0, 11.782, 0.0], [0.0, 0.0, 30.712]], "sites_fractional": [["Ga", 0.993, 0.9913, 0.468], ["In", 0.2576, 0.2523, 0.4501], ["Ga", 0.0272, 0.5022, 0.4832], ["In", 0.2318, 0.7594, 0.485], ["Ga", 0.5601, 0.0069, 0.4919], ["In", 0.7485, 0.2485, 0.4852], ["Ga", 0.4744, 0.4588, 0.4736], ["In", 0.7784, 0.7681, 0.4871], ["As", 0.1107, 0.3901, 0.4216], ["As", 0.4045, 0.102, 0.433], ["As", 0.1162, 0.8689, 0.4271], ["As", 0.3863, 0.6342, 0.4389], ["As", 0.6193, 0.3657, 0.4299], ["As", 0.8854, 0.1385, 0.4299], ["As", 0.6289, 0.8725, 0.4352], ["As", 0.8902, 0.6218, 0.4387], ["Ga", 0.9993, 0.2528, 0.3806], ["In", 0.255, 0.0006, 0.3831], ["Ga", 0.9958, 0.7425, 0.3836], ["In", 0.2618, 0.5158, 0.3832], ["Ga", 0.5001, 0.2425, 0.3835], ["In", 0.7526, 0.0036, 0.3843], ["Ga", 0.5015, 0.7522, 0.3865], ["In", 0.7523, 0.5025, 0.3858], ["As", 0.1151, 0.125, 0.3357], ["As", 0.385, 0.375, 0.3357], ["As", 0.1151, 0.625, 0.3357], ["As", 0.385, 0.875, 0.3357], ["As", 0.6151, 0.125, 0.3357], ["As", 0.885, 0.375, 0.3357], ["As", 0.6151, 0.625, 0.3357], ["As", 0.885, 0.875, 0.3357], ["Ga", 0.0, 0.0, 0.2877], ["In", 0.25, 0.25, 0.2877], ["Ga", 0.0, 0.5, 0.2877], ["In", 0.25, 0.75, 0.2877], ["Ga", 0.5, 0.0, 0.2877], ["In", 0.75, 0.25, 0.2877], ["Ga", 0.5, 0.5, 0.2877], ["In", 0.75, 0.75, 0.2877], ["As", 0.1151, 0.375, 0.2398], ["As", 0.385, 0.125, 0.2398], ["As", 0.1151, 0.875, 0.2398], ["As", 0.385, 0.625, 0.2398], ["As", 0.6151, 0.375, 0.2398], ["As", 0.885, 0.125, 0.2398], ["As", 0.6151, 0.875, 0.2398], ["As", 0.885, 0.625, 0.2398], ["Ga", 0.0, 0.25, 0.1918], ["In", 0.25, 0.0, 0.1918], ["Ga", 0.0, 0.75, 0.1918], ["In", 0.25, 0.5, 0.1918], ["Ga", 0.5, 0.25, 0.1918], ["In", 0.75, 0.0, 0.1918], ["Ga", 0.5, 0.75, 0.1918], ["In", 0.75, 0.5, 0.1918], ["As", 0.1151, 0.125, 0.1439], ["As", 0.385, 0.375, 0.1439], ["As", 0.1151, 0.625, 0.1439], ["As", 0.385, 0.875, 0.1439], ["As", 0.6151, 0.125, 0.1439], ["As", 0.885, 0.375, 0.1439], ["As", 0.6151, 0.625, 0.1439], ["As", 0.885, 0.875, 0.1439], ["Ga", 0.9981, 0.0052, 0.0984], ["In", 0.2442, 0.2529, 0.0943], ["Ga", 0.9973, 0.502, 0.0971], ["In", 0.2483, 0.7501, 0.0971], ["Ga", 0.5057, 0.9986, 0.0961], ["In", 0.7453, 0.2519, 0.0945], ["Ga", 0.5012, 0.4994, 0.0959], ["In", 0.7385, 0.7579, 0.0933], ["As", 0.1142, 0.3917, 0.0471], ["As", 0.3734, 0.1083, 0.0509], ["As", 0.1067, 0.8751, 0.0518], ["As", 0.3772, 0.6177, 0.0503], ["As", 0.6115, 0.3785, 0.0434], ["As", 0.8931, 0.1315, 0.0507], ["As", 0.6163, 0.8904, 0.0419], ["As", 0.8771, 0.6191, 0.0496], ["Ga", 0.9917, 0.2735, 0.0025], ["In", 0.254, 0.9624, 0.0004], ["Ga", 0.0032, 0.7376, 0.0065], ["In", 0.2496, 0.5061, 0.9943], ["Ga", 0.4631, 0.2583, 0.0093], ["In", 0.8104, 0.9863, 0.9963], ["Ga", 0.4647, 0.7655, 0.0078], ["In", 0.7715, 0.4839, 0.9957], ["O", 0.4729, 0.7814, 0.7306], ["O", 0.1707, 0.9336, 0.6129], ["O", 0.6968, 0.8545, 0.7345], ["Hf", 0.7254, 0.4023, 0.6411], ["O", 0.6178, 0.1407, 0.5131], ["O", 0.8709, 0.3447, 0.9743], ["O", 0.5364, 0.4885, 0.5278], ["Hf", 0.2157, 0.7295, 0.926], ["Be", 0.3021, 0.1781, 0.5923], ["O", 0.9898, 0.3583, 0.8061], ["Be", 0.1592, 0.1192, 0.5313], ["O", 0.7945, 0.2311, 0.6233], ["O", 0.8595, 0.9578, 0.7836], ["Be", 0.5198, 0.5519, 0.7538], ["Be", 0.8334, 0.0956, 0.7872], ["O", 0.6827, 0.3028, 0.9164], ["O", 0.5168, 0.0555, 0.7639], ["O", 0.5438, 0.7133, 0.9617], ["O", 0.9273, 0.5423, 0.8501], ["O", 0.7072, 0.7295, 0.5465], ["O", 0.6736, 0.5488, 0.8254], ["O", 0.2497, 0.6352, 0.7909], ["O", 0.6205, 0.8286, 0.6112], ["Be", 0.9598, 0.7647, 0.6167], ["O", 0.2587, 0.8383, 0.7333], ["O", 0.3183, 0.478, 0.8516], ["O", 0.8867, 0.4329, 0.6113], ["O", 0.6392, 0.6334, 0.7426], ["Be", 0.3347, 0.8822, 0.8504], ["Be", 0.7198, 0.8473, 0.8634], ["Be", 0.3825, 0.8141, 0.5664], ["O", 0.5529, 0.0674, 0.6091], ["O", 0.2041, 0.2134, 0.7193], ["Be", 0.133, 0.4391, 0.6991], ["O", 0.4752, 0.7258, 0.5529], ["Hf", 0.5108, 0.7626, 0.9045], ["Be", 0.3693, 0.3297, 0.9367], ["Hf", 0.4054, 0.9264, 0.7521], ["O", 0.2385, 0.9705, 0.8518], ["Be", 0.7554, 0.858, 0.7831], ["Be", 0.9992, 0.6575, 0.8566], ["Be", 0.3965, 0.5154, 0.8963], ["Hf", 0.7568, 0.2369, 0.85], ["Be", 0.6291, 0.1081, 0.7492], ["O", 0.6705, 0.7372, 0.8818], ["Be", 0.5915, 0.7946, 0.5533], ["Be", 0.0272, 0.1162, 0.9377], ["O", 0.4229, 0.5589, 0.7148], ["O", 0.1545, 0.1667, 0.8111], ["O", 0.1251, 0.6223, 0.5057], ["Be", 0.5219, 0.3743, 0.7177], ["O", 0.4646, 0.5889, 0.7988], ["Be", 0.6355, 0.4073, 0.8026], ["Be", 0.207, 0.5596, 0.536], ["O", 0.8862, 0.3021, 0.8866], ["O", 0.1467, 0.9771, 0.6917], ["Hf", 0.4862, 0.1245, 0.6642], ["Be", 0.1294, 0.6407, 0.6595], ["Be", 0.945, 0.9248, 0.7425], ["O", 0.8429, 0.1718, 0.5387], ["O", 0.0965, 0.5441, 0.6207], ["O", 0.3494, 0.3479, 0.9852], ["O", 0.3287, 0.1681, 0.6418], ["O", 0.283, 0.5497, 0.9272], ["O", 0.5745, 0.4422, 0.6767], ["O", 0.3219, 0.3004, 0.5752], ["O", 0.2193, 0.373, 0.6677], ["Hf", 0.4683, 0.5712, 0.5804], ["Be", 0.0043, 0.4427, 0.8441], ["O", 0.279, 0.8539, 0.5397], ["O", 0.756, 0.5643, 0.6658], ["O", 0.1752, 0.238, 0.5113], ["Be", 0.199, 0.1719, 0.9295], ["O", 0.8789, 0.9133, 0.5004], ["O", 0.3413, 0.7808, 0.8832], ["O", 0.6692, 0.894, 0.8218], ["O", 0.4099, 0.4626, 0.6293], ["Hf", 0.4208, 0.0855, 0.9148], ["O", 0.0286, 0.7072, 0.8092], ["O", 0.7757, 0.5007, 0.926], ["O", 0.0096, 0.9431, 0.8566], ["O", 0.948, 0.8917, 0.6027], ["O", 0.9124, 0.7217, 0.8892], ["Be", 0.505, 0.7826, 0.6281], ["Hf", 0.2733, 0.8824, 0.6613], ["O", 0.5665, 0.3436, 0.8439], ["O", 0.1938, 0.4338, 0.5331], ["O", 0.8025, 0.7263, 0.7998], ["Be", 0.1478, 0.6686, 0.8183], ["O", 0.8211, 0.5346, 0.7511], ["O", 0.7407, 0.0146, 0.5827], ["O", 0.3017, 0.2479, 0.906], ["O", 0.0581, 0.9578, 0.7687], ["Hf", 0.0293, 0.007, 0.6472], ["O", 0.5637, 0.9214, 0.5411], ["Hf", 0.2293, 0.4284, 0.6071], ["Be", 0.2139, 0.0485, 0.8124], ["Be", 0.229, 0.9552, 0.5686], ["O", 0.6516, 0.1252, 0.7001], ["O", 0.3963, 0.849, 0.6148], ["O", 0.3008, 0.5785, 0.5699], ["O", 0.432, 0.903, 0.8176], ["O", 0.3663, 0.355, 0.4879], ["Be", 0.1693, 0.9585, 0.742], ["O", 0.7095, 0.0854, 0.9548], ["Be", 0.244, 0.1898, 0.7665], ["O", 0.1224, 0.8703, 0.9198], ["O", 0.5192, 0.6536, 0.6387], ["O", 0.0928, 0.204, 0.965], ["O", 0.6579, 0.1072, 0.8761], ["Be", 0.9262, 0.7276, 0.7797], ["Be", 0.6432, 0.1915, 0.9413], ["Hf", 0.2908, 0.6623, 0.7252], ["O", 0.0328, 0.3657, 0.7167], ["O", 0.5111, 0.1891, 0.9539], ["O", 0.1038, 0.1146, 0.8959], ["O", 0.8991, 0.6566, 0.5969], ["O", 0.9854, 0.1128, 0.5971], ["Be", 0.1279, 0.9737, 0.88], ["O", 0.1402, 0.6341, 0.8703], ["Be", 0.5473, 0.5853, 0.836], ["O", 0.1185, 0.6653, 0.9753], ["Hf", 0.5641, 0.0244, 0.8271], ["O", 0.8991, 0.8268, 0.9765], ["Hf", 0.9291, 0.2858, 0.5804], ["O", 0.0929, 0.3148, 0.5871], ["Be", 0.7875, 0.8715, 0.6982], ["O", 0.5624, 0.4203, 0.7607], ["O", 0.2685, 0.0358, 0.7671], ["Hf", 0.7345, 0.6819, 0.6153], ["Be", 0.8204, 0.3587, 0.9255], ["Be", 0.287, 0.2586, 0.6825], ["Be", 0.7167, 0.0308, 0.91], ["Be", 0.1951, 0.5014, 0.8783], ["O", 0.5069, 0.9443, 0.9011], ["O", 0.2763, 0.0635, 0.9462], ["O", 0.7908, 0.3357, 0.6969], ["O", 0.8943, 0.1446, 0.8309], ["Be", 0.4813, 0.5454, 0.6688], ["O", 0.0607, 0.0361, 0.5195], ["O", 0.4399, 0.1382, 0.8541], ["Be", 0.6469, 0.448, 0.5506], ["Be", 0.3441, 0.5681, 0.8143], ["O", 0.9999, 0.1654, 0.6767], ["Be", 0.9304, 0.7484, 0.6884], ["Hf", 0.8265, 0.1622, 0.6892], ["O", 0.8697, 0.1872, 0.7499], ["Hf", 0.8983, 0.0062, 0.5574], ["O", 0.332, 0.8131, 0.9739], ["O", 0.8137, 0.7776, 0.6636], ["O", 0.2561, 0.0821, 0.5615], ["Be", 0.9811, 0.9571, 0.8089], ["Hf", 0.3891, 0.3047, 0.8433], ["O", 0.4929, 0.601, 0.8815], ["O", 0.9323, 0.7898, 0.7349], ["Be", 0.6188, 0.9561, 0.5894], ["O", 0.9375, 0.032, 0.9468], ["Hf", 0.6693, 0.1768, 0.5779], ["Hf", 0.7864, 0.6055, 0.8757], ["Hf", 0.0377, 0.2345, 0.8491], ["O", 0.8804, 0.979, 0.6935], ["Be", 0.0815, 0.2426, 0.7047], ["Be", 0.4899, 0.361, 0.6476], ["O", 0.2535, 0.7131, 0.6625], ["Be", 0.7376, 0.6151, 0.7827], ["O", 0.7781, 0.9227, 0.8973], ["O", 0.4434, 0.2854, 0.6922], ["O", 0.1072, 0.4001, 0.8717], ["O", 0.4088, 0.9851, 0.6875], ["Hf", 0.884, 0.3725, 0.7537], ["Be", 0.7365, 0.5724, 0.7147], ["Be", 0.1026, 0.339, 0.5347], ["O", 0.1552, 0.5679, 0.7061], ["O", 0.5804, 0.2868, 0.6208], ["O", 0.6956, 0.1208, 0.7934], ["O", 0.9778, 0.3834, 0.5206], ["O", 0.3378, 0.2711, 0.7879], ["Be", 0.6013, 0.7608, 0.7341], ["O", 0.7563, 0.3489, 0.8018], ["O", 0.4587, 0.3985, 0.9113], ["Be", 0.2878, 0.3327, 0.5284], ["O", 0.6568, 0.5219, 0.5923], ["Be", 0.5768, 0.3627, 0.8948], ["Be", 0.9649, 0.5426, 0.6098], ["O", 0.7122, 0.3382, 0.5465], ["O", 0.0303, 0.7347, 0.658], ["Hf", 0.9409, 0.8804, 0.913]]}, "definitions": "The barrier for holes is the channel's valence edge less the insulator's, and that for electrons is the insulator's conduction edge less the channel's. By our own rule, the glass's valence edge passes over one filled level for every 20 anions, which in oxides usually puts it 0.2 to 0.7 eV under the highest, and with nitrogen can put it further. Its conduction edge passes over up to as many empty levels that are spread over fewer than ten atoms.", "run_times": ["r²SCAN and HSE06 on the channel's crystal in our DFT code (8 atoms): 279 s on 16 vCPUs (AMD EPYC).", "melt, quench and vibrations of the glass with PET-MAD, 6 runs (124 atoms): 1,548 to 3,564 s each on 4 vCPUs (AMD EPYC, Intel Xeon).", "r²SCAN relaxation of the glass in our DFT code, 6 runs (124 atoms): 141 to 421 s each on 16 vCPUs (AMD EPYC, Intel Xeon).", "levels of the glass in our DFT code, once with HSE06 and twice with dielectric-dependent PBE0, 6 runs (124 atoms): 295 to 444 s each on 16 vCPUs (AMD EPYC).", "melt and quench of the insulator on the channel with PET-MAD, 10 runs (275 atoms): 703 to 1,201 s each on 16 vCPUs (AMD EPYC, Intel Xeon).", "r²SCAN relaxation of the stack in our DFT code, 10 runs (275 atoms): 259 to 824 s each on 16 vCPUs (AMD EPYC, Intel Xeon)."]}